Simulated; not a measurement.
{"formula": "TbCu3Fe4O12", "space_group": "Im-3", "property": "lattice thermal conductivity", "of": {"temperature_K": 300}, "method": {"name": "the phonons' Boltzmann equation with three-phonon, four-phonon and isotope scattering but none by spins, and wave-like tunnelling between branches, on forces from r²SCAN+U", "program": "Our DFT code, phono3py 4.13 and FourPhonon 1.3, with our own scripts for the force constants and the isotopes' scattering", "known_error": "In our test of r²SCAN near 300 K on 44 crystals that are bonded in three dimensions, it lay typically 13% above single crystals' measured values and 50% above polycrystals', and one in ten was off by a factor of 2. None of those was a metal or a magnet, or held hydrogen. Our tests used an earlier version of our scripts."}, "notes": ["The conductivity is a mean over directions, for the perfect lattice as it is at 0 K, whether or not that survives to this temperature.", "The force constants were fitted to the forces in 26 randomly displaced supercells, with Born charges found by perturbation theory in our DFT code with PBEsol+U, on the crystal as relaxed in that, with a U of 3.5 eV on Fe.", "The forces are those of the antiferromagnetic state that was calculated, at 0 K. Heat that the spins carry is left out, and so is their scattering of phonons. That scattering would lower the lattice's part, above all where the spins are disordered. In our test at 300 K, MnF₂, MnO and MnTe, and NiO and Fe₂O₃ with a U, came out at 0.7 to 1.4 times their measured conductivities, but Cr₂O₃ at 3.4 times.", "The strongest bonds set the cubic forces' share, which says little of a loosely held atom.", "The carriers' medians are weighted by the heat that each mode carries, and that of the free path needn't be the product of the other two. These medians follow whichever modes still carry the heat, so more scattering can raise them.", "Branches are counted from the lowest at each wavevector.", "The phonons' mesh has 343 wavevectors, and a listed mode's share of the heat is that of all its equivalent wavevectors together. The modes nearest Γ also stand for the longer waves that the mesh misses, so their shares, and those of the lowest frequencies, depend on the mesh.", "Tunnelling between branches is in the conductivity, and is left out of the shares of the heat and of the medians.", "The 4f levels of Tb, which scatter phonons and hold heat in a real crystal, are left out.", "The heat capacity and the diffusivity too are the vibrations' alone.", "Wavevectors q are in the reciprocal axes of the conventional cell.", "Our tests of these vibrations against measurement had no crystal with a partly filled 4f shell in the core.", "The remaining notes are on the crystal's structure and ground state.", "The measured crystal that matches it was made under high pressure, and may be only metastable at normal pressure.", "Tb is calculated as trivalent, with its 4f electrons held in the core, so their moment and levels are left out. Its PAW file is pslibrary's, regenerated with an added f projector that was set by agreement with VASP.", "r²SCAN binds monovalent Cu in oxides too weakly against divalent Cu and the metal, by about 0.1 eV for each Cu atom in our test against measurement. So it makes Cu₂O unstable against CuO and Cu, though the real one is stable. Tb's filled 4f level can really lie above the anions' bands, and narrow the gap greatly.", "In our tests on oxides, the gap in r²SCAN with a U missed measured ones by 0.5 eV on average, and was about as often too wide as too narrow.", "r²SCAN+U can choose the wrong magnetic order, or give one to a crystal that really has none."], "structure": {"cell": {"a": 7.367}, "sites": [["Tb", "2a", 0, 0, 0], ["Cu", "6b", 0, 0.5, 0.5], ["Fe", "8c", 0.25, 0.25, 0.25], ["O", "24g", 0, 0.1649, 0.3086]], "relaxed_in": "r²SCAN+U (U = 2.5 eV on Fe)", "starting_structure": "a measured one from the Crystallography Open Database"}, "values": {"conductivity_W_per_m_K": null, "isotopically_pure_conductivity_W_per_m_K": null, "conductivity_in_100_nm_grains_W_per_m_K": 3.0, "frequency_below_which_heat_is_carried_in_100_nm_grains_cm-1": {"50%": 122, "90%": 374}, "percent_of_heat_by_the_lowest_three_branches_in_100_nm_grains": 38, "lattice_thermal_diffusivity_mm2_per_s": null, "isochoric_heat_capacity_MJ_per_m3_K": 3.17, "heat_carriers": null, "frequency_below_which_heat_is_carried_cm-1": {"50%": 63, "90%": 278}, "percent_of_heat_by_frequency_cm-1": {"0 to 50": 34, "50 to 100": 24, "100 to 150": 17, "150 to 200": 6, "200 to 250": 7, "250 to 300": 4, "300 to 350": 1, "350 to 400": 1, "400 to 450": 0, "450 to 500": 1, "over 500": 5}, "percent_of_heat_by_branch": {"1": 9, "2": 38, "3": 9, "4": 5, "5": 5, "6": 8, "7 to 60": 26}, "modes_that_carry_the_most_heat": [{"branch": 2, "at": "q = (1/7, 1/7, 0)", "equivalent_wavevectors": 12, "frequency_cm-1": 36, "speed_km_per_s": 3.8, "lifetime_ps": 56, "percent_of_heat": 29.9}, {"branch": 3, "at": "q = (1/7, 1/7, 0)", "equivalent_wavevectors": 12, "frequency_cm-1": 64, "speed_km_per_s": 5.6, "lifetime_ps": 7.4, "percent_of_heat": 8.3}, {"branch": 1, "at": "q = (1/7, 1/7, 0)", "equivalent_wavevectors": 12, "frequency_cm-1": 34, "speed_km_per_s": 3.3, "lifetime_ps": 11, "percent_of_heat": 4.2}, {"branch": 6, "at": "q = (2/7, 1/7, 1/7)", "equivalent_wavevectors": 24, "frequency_cm-1": 122, "speed_km_per_s": 6.1, "lifetime_ps": 2.2, "percent_of_heat": 4.2}, {"branch": 2, "at": "q = (2/7, 0, 0)", "equivalent_wavevectors": 6, "frequency_cm-1": 51, "speed_km_per_s": 3.6, "lifetime_ps": 19, "percent_of_heat": 3.8}, {"branch": 1, "at": "q = (2/7, 0, 0)", "equivalent_wavevectors": 6, "frequency_cm-1": 50, "speed_km_per_s": 3.5, "lifetime_ps": 14, "percent_of_heat": 2.6}, {"branch": 2, "at": "q = (2/7, 1/7, 1/7)", "equivalent_wavevectors": 24, "frequency_cm-1": 58, "speed_km_per_s": 2.9, "lifetime_ps": 5.3, "percent_of_heat": 2.4}, {"branch": 6, "at": "q = (2/7, 2/7, 0)", "equivalent_wavevectors": 12, "frequency_cm-1": 136, "speed_km_per_s": 5.4, "lifetime_ps": 1.7, "percent_of_heat": 1.3}], "heat_capacity_weighted_anharmonic_linewidth_percent_of_frequency": 2.6, "cubic_forces_at_classical_thermal_displacements_percent_of_harmonic": 14, "four_phonon_percent_of_heat_carrying_phonons_scattering": null, "tunnelling_percent_of_conductivity": null}, "ground_state": {"method": "r²SCAN+U", "program": "our DFT code", "energy_above_hull_meV_per_atom": 19, "magnetic_order_without_4f_moments": "antiferromagnetic"}, "notes_on_the_results": {"notes": ["The isotopes' scattering is by Tamura's formula, with each atom's density of modes from our own sum over 16,666 wavevectors, in place of phono3py's widths. The Boltzmann equation's time includes two further solutions that were made as checks.", "The bulk crystal's conductivity isn't settled, since in the relaxation-time approximation it changes by 29% between a coarser mesh of phonons and this one. That goes for the figures that rest on it too, and the value in grains and the shares of the heat are only rough.", "The conductivity would be 9% higher without four-phonon scattering, and unchanged in the relaxation-time approximation.", "Our own correction for the longest sound waves, which phono3py's mesh samples poorly, gives 17% of the conductivity.", "The grains' walls are taken to scatter every phonon. The conductivity in grains includes 0.57 W/(m K) of tunnelling, which was calculated again with the walls' scattering added to the modes' widths.", "Tunnelling isn't calculated again for the mean values without four-phonon scattering and with one isotope of each element, but is held at 0.57 W/(m K).", "By the fitted force constants, the lowest optical mode at Γ is 70 cm⁻¹, with 66% of its kinetic energy on Tb, 13% on Fe and 10% on Cu; and the lowest mode of the waves that double the cell, at N, is 63 cm⁻¹, moving the atoms mostly across the wavevector, with 87% of its kinetic energy on Tb. A mode can be low because its atoms are heavy, so these shares needn't show which atom is held most loosely.", "A separate calculation of its harmonic spectrum, by frozen waves, found no imaginary mode at its own wavevectors."]}, "run_times": {"this_property": ["Drawing of randomly displaced supercells: 3 s on 4 vCPUs (AMD EPYC).", "Our DFT code, r²SCAN+U single point, 30 runs (spin-polarised): from 70 s (160 atoms, 4 k-points) to 8.0 min (200 atoms, 12 k-points) on 16 vCPUs, summing to 75 min.", "Our DFT code, PBEsol+U single point (40 atoms, 3×3×3 k-mesh, spin-polarised): 20 s on 4 vCPUs (AMD EPYC).", "Our DFT code, PBEsol+U single point, 2 runs (40 atoms, spin-polarised): 19 s (5×5×5 k-mesh) and 21 s (128 k-points) on 16 vCPUs (AMD EPYC).", "Our DFT code, PBEsol+U relaxation (40 atoms, 54 k-points, spin-polarised, 6 steps): 73 s on 16 vCPUs (AMD EPYC).", "Our DFT code, PBEsol+U single point with band energies, 2 runs (40 atoms, 5×5×5 k-mesh, spin-polarised): 19 s (bands at 9 k-points) and 33 s (bands at 37 k-points) on 16 vCPUs (AMD EPYC).", "Our DFT code, PBEsol+U DFPT permittivity and Born charges with their ground state (40 atoms, 5×5×5 k-mesh, 8×8×8 k-mesh for the field's response in a reduced basis, spin-polarised): 7.8 min on 32 vCPUs (AMD EPYC).", "phono3py and FourPhonon, phonon Boltzmann transport with three-phonon scattering and randomly sampled four-phonon processes, after a fit of force constants to given forces (20 atoms, 343 three-phonon q-points): 2.7 min on 16 vCPUs (AMD EPYC).", "Together these used 26 vCPU-hours."]}}